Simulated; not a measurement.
{"formula": "MnAlF5", "space_group": "Cmcm", "property": "surface energy and band edges", "of": {"face": "(1 1 0)", "termination": "2 F, with Al at 0.45 Å beneath it as cut"}, "method": {"name": "r²SCAN+U (U = 1.7 eV on Mn) on a slab, with HSE06 for the band edges that are marked so", "program": "dft", "known_error": "Magnets with a gap are untested, and on ten faces of other crystals ionisation energies were on average 0.8 eV too low in r²SCAN and 0.4 eV off in HSE06, and up to 1.7 and 1.1 too low. No slab in those tests had a U."}, "notes": ["The slab was started in the crystal's magnetic order, and no other was tried at the face.", "The band edges are the crystal's own, and leave out the face's states in the gap.", "The moments are sizes, for each element's outermost atoms, however deep those lie. Each is within a sphere whose radius is about 0.4 of its atom's shortest bond, so a change in that bond at the face changes the value by that alone.", "The cut breaks 8.0 Mn–F (2.22 Å) and 4.0 Al–F (1.80 Å) bonds per nm², for the two new faces together.", "With a U, the d or f electrons at a face may have several states, and no other was sought.", "The slab is bare and stoichiometric. A learned potential (PET-OMat) chose its cut and starting positions, from which r²SCAN+U relaxed it, with its middle held. A reconstruction may have been missed.", "The remaining notes are on the crystal's structure and ground state.", "In our tests on five chlorides and bromides, the gap in r²SCAN with a U was up to 1.5 eV too narrow. We have tested no fluoride, whose gap may be several eV too narrow.", "r²SCAN+U can choose the wrong magnetic order, or give one to a crystal that really has none."], "values": {"surface_energy_J_per_m2": 0.58, "ionisation_energy_eV": 7.0, "electron_affinity_eV": 2.1, "ionisation_energy_hse06_eV": 7.81, "electron_affinity_hse06_eV": 1.72, "gap_at_face_eV": 4.53, "filled_surface_states_above_valence_top_eV": 0.22, "empty_surface_states_below_conduction_bottom_eV": 0.15, "tensile_surface_stress_averaged_over_directions_N_per_m": 1.6, "outer_atoms_move_out_from_slab_middle_A": {"F": {"least": -0.33, "greatest": -0.21}}, "moment_within_spheres_of_topmost_atoms_μB": {"Mn": 4.22}, "their_moment_within_spheres_in_the_crystal_μB": {"Mn": 4.19}}, "structure": {"cell": {"a": 3.59, "b": 9.897, "c": 9.52}, "sites": [["Mn", "4a", 0, 0, 0], ["Al", "4c", 0, 0.2952, 0.25], ["F", "4c", 0, 0.8079, 0.25], ["F", "8f", 0, 0.1712, 0.1165], ["F", "8f", 0, 0.4279, 0.1154]], "relaxed_in": "r²SCAN+U (U = 1.7 eV on Mn)", "starting_structure": "a measured one from the Crystallography Open Database", "slab": {"atoms": 84, "thickness_A": 20.2, "surface_cell": {"a": 5.26, "b": 9.52, "gamma": 90.0}}}, "ground_state": {"method": "r²SCAN+U", "program": "dft", "energy_above_hull_meV_per_atom": 12, "magnetic_order": "antiferromagnetic"}, "run_times": {"this_property": ["The learned potential PET-OMat, first guess at the structure, which DFT may not use (28 atoms): 11 s on 4 vCPUs (Intel Xeon).", "The learned potential PET-OMat, screening and relaxations of candidate slabs, 5 runs: from 14 s (at most 96 atoms) to 15 min (at most 200 atoms, 6 faces) on 16 vCPUs, summing to 26 min.", "r²SCAN+U relaxation in a fixed cell, 7 runs (spin-polarised, cell with vacuum): from 87 s (56 atoms, 12 k-points, 6 steps) to 3.9 min (168 atoms, 2 k-points, 9 steps) on 16 vCPUs (AMD EPYC), summing to 17 min.", "r²SCAN+U single point, 13 runs (spin-polarised): from 9 s (28 atoms, 36 k-points) to 2.5 min (168 atoms, 6 k-points, cell with vacuum) on 16 vCPUs (AMD EPYC), summing to 12 min.", "r²SCAN+U single point with band energies, 3 runs (84 atoms, 12 k-points, spin-polarised, cell with vacuum): from 2.7 min (bands at 18 k-points) to 3.6 min (bands at 29 k-points) on 16 vCPUs (AMD EPYC), summing to 9.7 min.", "r²SCAN+U single point with band energies, 2 runs (28 atoms, bands at 1 k-point, spin-polarised): 15 s (18 k-points) and 17 s (24 k-points) on 4 vCPUs (AMD EPYC).", "HSE06 single point (28 atoms, 18 k-points, spin-polarised): 25 s on 16 vCPUs (AMD EPYC).", "HSE06 single point, 3 runs (56 atoms, 6 k-points, spin-polarised, cell with vacuum): 26 to 33 min each on 16 vCPUs (AMD EPYC), summing to 90 min.", "Together these used 41 vCPU-hours.", "These runs were for 4 cuts of its faces together."]}}